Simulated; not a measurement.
{"formula": "VMnRuGa", "space_group": "F-43m", "property": "magnetocrystalline anisotropy and orbital moments", "method": {"name": "r²SCAN with spin–orbit coupling, in the projected form, by second variation, summed by tetrahedra", "program": "dft", "known_error": "On 20 ferromagnetic metals in our tests, given their measured structures and orders, it had the measured easy direction for 16 and the anisotropy constant within a factor of two for 10, but another order can reverse its sign. r²SCAN has no unique form for spins that can tilt. On 60 random magnets with small cells, in the DFT code but with smearing, older PAW data and coarser k-meshes, the spin–orbit part in its multicollinear form, which we trust less, differed from the projected form's by a median of 21%, and had the other sign for 6. In the projected form, second variation came within 10% of self-consistent runs for 56 of the 58 of those that had both."}, "notes": ["The anisotropy is for 0 K, and includes the dipolar energy. We haven't tested the orbital moments against measurements.", "The remaining notes are on the crystal's structure and ground state.", "r²SCAN can give a metal moments that are too large, or that the real one lacks, and can choose the wrong order."], "caution": "The crystal's structure or ground state is in some doubt; see the notes after the results.", "values": {"anisotropy_constant_MJ_per_m3": 0.77, "anisotropy_energy_meV_per_magnetic_atom": 0.13, "easy_axis": "[1 −1 1]", "direction_is_clear_of_the_k_point_error": true, "orbital_moments_μB": {"spins along [1 −1 1]": {"V": -0.013, "Mn": 0.027, "Ru": 0.014}, "spins along [110]": {"V": 0.002, "Mn": 0.02, "Ru": 0.01}}}, "structure": {"cell": {"a": 5.97}, "sites": [["V", "4a", 0, 0, 0], ["Mn", "4c", 0.25, 0.25, 0.25], ["Ru", "4d", 0.75, 0.75, 0.75], ["Ga", "4b", 0.5, 0.5, 0.5]], "relaxed_in": "r²SCAN", "starting_structure": "a calculated one from the Open Quantum Materials Database"}, "ground_state": {"method": "r²SCAN", "program": "dft", "energy_above_hull_meV_per_atom": 90, "magnetic_order": "antiferromagnetic"}, "notes_on_the_results": {"notes": ["In the calculated order, spins are opposed in 3/4 of the Mn–V pairs at 2.58 Å. The real crystal's pattern can be another.", "Spin–orbit coupling is added to the collinear state by second variation. In r²SCAN the spin moments within atomic spheres are V ±0.58, Mn ±3.09, Ru ±0.11 μB. The magnetic atoms are taken to be those of V and Mn.", "The easy axis is [1 −1 1]. Spins at right angles to it, along [110], cost 0.128 meV per magnetic atom more, so K = 0.77 MJ/m³, to within about 0.04 from the k-points and how they are summed. The order has less symmetry than the crystal, and this is for the domain whose spins are reversed by the shortest step along [101] and kept by that along [011].", "In meV per magnetic atom, the energy along [110] less that along [1 −1 1] is made of +0.120 from spin–orbit coupling in second variation with smearing, +0.013 from removing the smearing and −0.005 from the dipolar fields between the atoms (without a sample's shape). Half the change in each element's spin–orbit energy is V −0.020, Mn −0.021, Ru +0.168, Ga −0.011. That splits what two elements cause together equally between them, and would add up to the first part if second order were exact.", "Orbital moments are means over a site's atoms, projected on orthogonalised (Löwdin) atomic orbitals, in second variation, and positive where parallel to the atom's spin.", "The dipolar part is summed over the spin density of the run without spin–orbit coupling. It leaves out each atom's field on itself, taking an atom to be all the points that lie nearest to it.", "In its projected form, r²SCAN sees the spin density only along the direction that is being tested, so a tilt of the spins away from that direction has no exchange field.", "The finest k-mesh has 3,136 points. The directions' energies are summed on it by tetrahedra, which have no smearing but converge more slowly with the k-mesh. The density, the spin and orbital moments and the elements' shares have a Gaussian smearing of 0.1 eV. The PAW data and the cutoff, of 528 eV, are the defaults of the DFT code.", "The remaining notes are on the crystal's structure and ground state.", "In its magnetic order, a distortion strains the crystal by up to 1.2% and shifts atoms by up to 0.04 Å, which is averaged out in the structure that is given."]}, "run_times": {"this_property": ["r²SCAN single point (8 atoms, 392 k-points, spin-polarised): 30 s on 4 vCPUs (Intel Xeon).", "NumPy and SciPy, dipolar sum over the spin density: 4 s on 4 vCPUs (Intel Xeon).", "r²SCAN single point with force-theorem magnetic anisotropy, continued from the converged state, 2 runs (8 atoms, 392 k-points, spin-polarised): 1.9 min and 7.7 min (3,136-point k-mesh for the non-self-consistent bands) on 4 vCPUs (Intel Xeon).", "Together these used 41 vCPU-minutes."]}}